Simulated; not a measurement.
{"formula": "YInTeO6", "space_group": "P312", "property": "band gap under pressure", "method": {"name": "r²SCAN, from cells of slightly less and more volume with the shape and atoms relaxed, at 0 K", "program": "dft", "known_error": "In our tests of r²SCAN on nine mostly stiff crystals without moments, the gap's dE/d ln V was on average 1.0 eV from the measured one and its dE/dP 7 meV per GPa, though a soft crystal's error per GPa can be many times that."}, "notes": ["The slopes leave out spin–orbit coupling, which can change them.", "The remaining notes are on the crystal's structure and ground state.", "The gap in r²SCAN is typically 20 to 30% too narrow, by our tests."], "structure": {"cell": {"a": 5.337, "c": 4.815}, "sites": [["Y", "1a", 0, 0, 0], ["In", "1d", "1/3", "2/3", 0.5], ["Te", "1f", "2/3", "1/3", 0.5], ["O", "6l", 0.3691, 0.0316, 0.7257]], "relaxed_in": "r²SCAN", "starting_structure": "a calculated one from the Alexandria database"}, "values": {"gap_slope_with_pressure_meV_per_GPa": 42.5, "gap_slope_with_log_volume_eV": -6.07, "least_direct_gap_slope_with_log_volume_eV": -6.74, "hydrostatic_bulk_modulus_GPa": 143}, "ground_state": {"method": "r²SCAN", "program": "dft", "energy_above_hull_meV_per_atom": 41, "band_gap_eV": 3.5, "band_gap_with_spin_orbit_eV": 3.5, "magnetic_order": "none"}, "notes_on_the_results": {"notes": ["With 2% less and more volume (steps of 0.02 in ln V), and the shape and atoms relaxed, the pressure changes by +2.97 and −2.73 GPa, which is a bulk modulus of 143 GPa. Each 1% of volume changes a by 0.20% and c by 0.59%.", "The r²SCAN gap changes by +123 meV when squeezed and by −120 meV when stretched, so dE/d ln V is −6.07 eV and dE/dP is 42.5 meV per GPa.", "The least direct gap changes by +136 meV when squeezed and by −133 meV when stretched, so its dE/d ln V is −6.74 eV and its dE/dP is 47.2 meV per GPa."]}, "run_times": {"this_property": ["r²SCAN relaxation in a fixed cell, 5 runs (9 atoms, 392 k-points): from 5 s (1 step) to 11 s (4 steps) on 16 vCPUs (AMD EPYC), summing to 42 s.", "r²SCAN single point with band energies, 3 runs (9 atoms, 96 k-points, bands at 40 k-points): 11 to 12 s each on 4 vCPUs (AMD EPYC), summing to 34 s.", "Together these used 13 vCPU-minutes."]}}